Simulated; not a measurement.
{"material": "amorphous Ga₀.₆Ta₀.₄O₁.₁₆N₀.₅ on GaN", "family": "amorphous insulators on GaN and silicon carbide", "design": {"channel": "GaN", "host": "Ga", "guest": "Ta", "share": 0.4, "nitrogen": 0.3}, "what": "one cell of amorphous Ga₀.₆Ta₀.₄O₁.₁₆N₀.₅", "formula": "Ga26Ta17N21O50", "method": "Quenched from the melt with the learned potential PET-MAD, which also gave the vibrations, and relaxed with its cell in r²SCAN (our DFT code). The gap with vibrations is from one snapshot, so its difference from the gap at rest is noisy. A gap is at Γ. It passes over one filled level for every 20 anions, and up to as many empty ones that are spread over fewer than ten atoms. The optical permittivity is from r²SCAN in VASP.", "check_against_measurements": {"summary": "Barriers for holes were compared with 18 photoemission values from three groups, mostly of simple oxides on GaN. A change of insulator within one group's values was 0.63 eV off, against 1.03 eV for predicting no change, but among the metal oxides alone it was hardly better than predicting no change. Barriers for electrons failed the same check (1.6 eV off, no better than no change), and oxynitrides, the interface's own dipole and the other properties are unchecked.", "properties": {"barrier for holes": {"bar": "missed, with an error in a change of 0.63 eV, where 0.5 was allowed and predicting no change gives 1.03", "least_change_taken_as_resolved": "0.65 eV"}}, "failed": {"barrier for electrons": "an error in a change of 1.63 eV, against a bar of 0.50 and 1.60 for predicting no change"}}, "known_limit": "Against 12 measured cases on GaN and SiC, ten of this method's conduction edges were within about 0.8 eV, as often high as low. MgO's was about 3 eV too low, and that of an oxide of Al and Ti 1.5 eV too high. So a change in the barrier for electrons between insulators was no better than predicting none.", "caveats": ["By our own rule, a cell is partly crystallised if its cations' strongest Bragg peak is over half a perfect crystal's. Glassy ones have 0.15 to 0.4 of it, and some lie between.", "The hybrid's gaps of these glasses can miss those of real films by about 2 eV either way. Silica's is 9.9 eV against a measured 8.9 (Afanas'ev and Stesmans, 2000), and MgO's barriers on GaN are 2.3 eV for holes and 0.1 for electrons, against a measured 1.2 and 2.8 (Supardan and colleagues, 2019)."], "quench_ps": 14.7, "partly_crystallised": false, "density_g_cm3": 6.161, "optical_permittivity_zz": 4.237, "gap_ev": {"r2scan": 2.868, "hse06": 3.788, "dielectric_dependent_pbe0": 4.414, "dielectric_dependent_pbe0_with_vibrations": 4.276}, "cations": {"Ga": {"anions_around": 4.077, "median_bond_angstrom": 1.884}, "Ta": {"anions_around": 5.235, "median_bond_angstrom": 1.972}}, "largest_force_left_ev_angstrom": 0.021, "structure_from_learned_potential": {"lattice_angstrom": [[11.733, 0.0, 0.0], [0.0, 11.733, 0.0], [0.0, 0.0, 11.733]], "sites_fractional": [["O", 0.4042, 0.7256, 0.8134], ["O", 0.3727, 0.962, 0.7664], ["Ta", 0.7876, 0.3491, 0.8572], ["Ga", 0.1464, 0.1787, 0.409], ["Ga", 0.2184, 0.3627, 0.684], ["O", 0.1286, 0.9434, 0.644], ["O", 0.1057, 0.4548, 0.3261], ["Ga", 0.1746, 0.2127, 0.1316], ["Ga", 0.1157, 0.976, 1.0], ["O", 0.0956, 0.1654, 0.2566], ["Ga", 0.105, 0.5614, 0.661], ["N", 0.2764, 0.2731, 0.4314], ["O", 0.8107, 0.7165, 0.558], ["Ga", 0.9048, 0.8658, 0.9625], ["Ga", 0.466, 0.9836, 0.6498], ["Ga", 0.5618, 0.4671, 0.2296], ["Ta", 0.0091, 0.0162, 0.7179], ["N", 0.267, 0.8097, 0.4441], ["Ga", 0.3736, 0.6934, 0.3998], ["O", 0.5731, 0.3044, 0.8604], ["O", 0.3619, 0.7362, 0.0913], ["O", 0.315, 0.5533, 0.3758], ["Ta", 0.532, 0.4439, 0.9374], ["Ga", 0.1421, 0.2115, 0.9013], ["O", 0.851, 0.8235, 0.2674], ["N", 0.8766, 0.7203, 0.9068], ["O", 0.2403, 0.7571, 0.686], ["Ga", 0.2024, 0.7076, 0.0577], ["N", 0.6796, 0.6886, 0.7214], ["Ta", 0.5259, 0.0884, 0.2109], ["O", 0.9953, 0.9696, 0.883], ["N", 0.8404, 0.088, 0.2473], ["Ta", 0.3972, 0.2027, 0.5333], ["O", 0.6603, 0.5469, 0.5388], ["O", 0.5712, 0.8732, 0.6032], ["Ta", 0.2941, 0.4005, 0.3209], ["Ta", 0.8579, 0.7228, 0.734], ["N", 0.7644, 0.2545, 0.7219], ["O", 0.5266, 0.6147, 0.2444], ["O", 0.3764, 0.4525, 0.9514], ["N", 0.5655, 0.611, 0.9773], ["O", 0.5237, 0.1317, 0.6537], ["O", 0.3939, 0.0373, 0.5116], ["Ga", 0.775, 0.5137, 0.4307], ["Ta", 0.3091, 0.9544, 0.36], ["N", 0.0943, 0.4107, 0.5921], ["O", 0.1862, 0.3471, 0.8408], ["O", 0.6783, 0.4343, 0.3359], ["N", 0.2233, 0.8562, 0.967], ["O", 0.127, 0.6793, 0.1917], ["Ta", 0.0113, 0.4135, 0.4573], ["Ga", 0.9447, 0.2013, 0.2944], ["O", 0.6072, 0.8115, 0.1322], ["N", 0.1984, 0.112, 0.0115], ["Ta", 0.9819, 0.5858, 0.9166], ["N", 0.79, 0.284, 0.0052], ["O", 0.6289, 0.0602, 0.8646], ["N", 0.6114, 0.9916, 0.3045], ["O", 0.2616, 0.9254, 0.2127], ["Ga", 0.6175, 0.1821, 0.767], ["Ga", 0.6427, 0.5222, 0.6907], ["O", 0.9996, 0.9058, 0.0899], ["Ga", 0.3641, 0.6321, 0.684], ["O", 0.3233, 0.2523, 0.6632], ["O", 0.9129, 0.8656, 0.71], ["N", 0.4721, 0.9934, 0.0782], ["O", 0.5006, 0.5403, 0.7553], ["N", 0.9759, 0.6097, 0.7435], ["N", 0.2548, 0.522, 0.7192], ["O", 0.4462, 0.8216, 0.3385], ["O", 0.0095, 0.841, 0.4608], ["O", 0.6959, 0.4816, 0.8348], ["Ga", 0.6344, 0.2936, 0.3952], ["Ga", 0.8733, 0.9499, 0.1753], ["Ga", 0.754, 0.2132, 0.1541], ["Ta", 0.8587, 0.8118, 0.4266], ["N", 0.7373, 0.1911, 0.4623], ["O", 0.4462, 0.3826, 0.2896], ["Ga", 0.7389, 0.057, 0.3746], ["Ta", 0.8481, 0.2267, 0.5725], ["O", 0.9169, 0.5633, 0.3704], ["Ga", 0.3435, 0.8989, 0.0773], ["O", 0.5964, 0.8427, 0.8992], ["Ga", 0.5943, 0.8329, 0.2854], ["O", 0.6151, 0.2289, 0.2516], ["O", 0.7958, 0.9448, 0.4685], ["O", 0.1829, 0.0285, 0.422], ["Ga", 0.0286, 0.5739, 0.2406], ["Ta", 0.6209, 0.7318, 0.5581], ["O", 0.6729, 0.752, 0.4029], ["Ga", 0.5122, 0.6886, 0.1089], ["O", 0.5142, 0.2997, 0.4936], ["N", 0.1425, 0.5985, 0.9486], ["O", 0.0602, 0.2901, 0.038], ["O", 0.3892, 0.0953, 0.2965], ["O", 0.0769, 0.1499, 0.7762], ["O", 0.8552, 0.4077, 0.5219], ["O", 0.5769, 0.4077, 0.0843], ["Ta", 0.1486, 0.8046, 0.5484], ["O", 0.7832, 0.9355, 0.0364], ["O", 0.1023, 0.6526, 0.536], ["O", 0.461, 0.6727, 0.553], ["Ga", 0.2428, 0.4921, 0.8823], ["Ta", 0.9261, 0.3683, 0.0698], ["Ga", 0.289, 0.8443, 0.8149], ["N", 0.9258, 0.4302, 0.8932], ["N", 0.9134, 0.0888, 0.6128], ["O", 0.2483, 0.341, 0.1796], ["Ta", 0.5606, 0.7007, 0.8466], ["O", 0.9547, 0.5306, 0.0994], ["N", 0.9978, 0.247, 0.4455], ["N", 0.8738, 0.3202, 0.2163], ["O", 0.6516, 0.1101, 0.088], ["Ta", 0.6206, 0.9751, 0.997]]}, "structure_after_r2scan": {"lattice_angstrom": [[11.689, -0.017, 0.008], [-0.017, 11.916, 0.056], [0.008, 0.056, 11.578]], "sites_fractional": [["O", 0.3975, 0.7222, 0.8173], ["O", 0.3748, 0.9584, 0.7672], ["Ta", 0.7854, 0.3484, 0.857], ["Ga", 0.1492, 0.1745, 0.4097], ["Ga", 0.2199, 0.3665, 0.6819], ["O", 0.1304, 0.9433, 0.6467], ["O", 0.1075, 0.4501, 0.3226], ["Ga", 0.1775, 0.212, 0.1312], ["Ga", 0.1197, 0.9776, 0.003], ["O", 0.0973, 0.162, 0.2564], ["Ga", 0.1011, 0.5616, 0.6576], ["N", 0.2775, 0.2711, 0.4321], ["O", 0.8107, 0.7209, 0.5587], ["Ga", 0.9096, 0.8652, 0.9645], ["Ga", 0.468, 0.9843, 0.6493], ["Ga", 0.5612, 0.47, 0.2315], ["Ta", 0.0107, 0.016, 0.7186], ["N", 0.2646, 0.8079, 0.4406], ["Ga", 0.3705, 0.6924, 0.3941], ["O", 0.582, 0.3063, 0.8632], ["O", 0.3621, 0.7364, 0.0929], ["O", 0.314, 0.5515, 0.376], ["Ta", 0.5332, 0.4464, 0.9361], ["Ga", 0.1433, 0.2119, 0.8975], ["O", 0.8488, 0.8268, 0.2672], ["N", 0.8801, 0.7218, 0.9107], ["O", 0.2376, 0.7572, 0.6852], ["Ga", 0.2026, 0.7088, 0.0558], ["N", 0.6791, 0.69, 0.7239], ["Ta", 0.5233, 0.09, 0.2083], ["O", 0.9967, 0.9722, 0.8849], ["N", 0.8398, 0.0886, 0.2454], ["Ta", 0.3988, 0.2025, 0.5377], ["O", 0.663, 0.5512, 0.5392], ["O", 0.5707, 0.8723, 0.604], ["Ta", 0.2939, 0.3993, 0.3218], ["Ta", 0.8583, 0.7243, 0.7363], ["N", 0.766, 0.2557, 0.7207], ["O", 0.5241, 0.6148, 0.248], ["O", 0.3768, 0.4509, 0.9504], ["N", 0.5644, 0.6119, 0.9787], ["O", 0.5234, 0.1318, 0.6577], ["O", 0.3952, 0.0395, 0.5106], ["Ga", 0.7753, 0.509, 0.4327], ["Ta", 0.3086, 0.9531, 0.3579], ["N", 0.0935, 0.4124, 0.5905], ["O", 0.1844, 0.3487, 0.8404], ["O", 0.6782, 0.4328, 0.3365], ["N", 0.2222, 0.8564, 0.9669], ["O", 0.1267, 0.6773, 0.1913], ["Ta", 0.0101, 0.4076, 0.4544], ["Ga", 0.9462, 0.1987, 0.2935], ["O", 0.6083, 0.812, 0.1322], ["N", 0.1991, 0.1135, 0.0095], ["Ta", 0.9806, 0.5859, 0.919], ["N", 0.7942, 0.2788, 0.0042], ["O", 0.6365, 0.0562, 0.8603], ["N", 0.6062, 0.9943, 0.3064], ["O", 0.2585, 0.9254, 0.2096], ["Ga", 0.6212, 0.1825, 0.7692], ["Ga", 0.6447, 0.529, 0.6938], ["O", 0.0032, 0.9072, 0.0933], ["Ga", 0.3607, 0.6339, 0.6842], ["O", 0.3246, 0.2562, 0.6671], ["O", 0.9166, 0.8646, 0.7118], ["N", 0.473, 0.9923, 0.0773], ["O", 0.5002, 0.5422, 0.7581], ["N", 0.9711, 0.6081, 0.7422], ["N", 0.2521, 0.5234, 0.7172], ["O", 0.444, 0.8224, 0.3364], ["O", 0.0077, 0.8487, 0.4601], ["O", 0.696, 0.4833, 0.8376], ["Ga", 0.6345, 0.2924, 0.3936], ["Ga", 0.8755, 0.9524, 0.1767], ["Ga", 0.754, 0.2109, 0.1515], ["Ta", 0.8557, 0.8195, 0.4286], ["N", 0.7364, 0.1903, 0.462], ["O", 0.4468, 0.3831, 0.2909], ["Ga", 0.7361, 0.0592, 0.3735], ["Ta", 0.8497, 0.2221, 0.5723], ["O", 0.9191, 0.551, 0.3693], ["Ga", 0.3457, 0.8964, 0.077], ["O", 0.5868, 0.8433, 0.9003], ["Ga", 0.5933, 0.8386, 0.2859], ["O", 0.6153, 0.2276, 0.2491], ["O", 0.7918, 0.9491, 0.4704], ["O", 0.1836, 0.0253, 0.4237], ["Ga", 0.0306, 0.5705, 0.2406], ["Ta", 0.6188, 0.7332, 0.5576], ["O", 0.6726, 0.7569, 0.4025], ["Ga", 0.5136, 0.6897, 0.1108], ["O", 0.5142, 0.2984, 0.4945], ["N", 0.1421, 0.5985, 0.9481], ["O", 0.0619, 0.2896, 0.0383], ["O", 0.3837, 0.0939, 0.2895], ["O", 0.0806, 0.1497, 0.7702], ["O", 0.855, 0.4027, 0.523], ["O", 0.5809, 0.4131, 0.0849], ["Ta", 0.1456, 0.8066, 0.5472], ["O", 0.7857, 0.9344, 0.0362], ["O", 0.0984, 0.6577, 0.5352], ["O", 0.4603, 0.6739, 0.5532], ["Ga", 0.2416, 0.4918, 0.8826], ["Ta", 0.9282, 0.3669, 0.0704], ["Ga", 0.2866, 0.8438, 0.8131], ["N", 0.9222, 0.4326, 0.8932], ["N", 0.908, 0.0841, 0.614], ["O", 0.2514, 0.3383, 0.1796], ["Ta", 0.5558, 0.7027, 0.8475], ["O", 0.9553, 0.5287, 0.0986], ["N", 0.0002, 0.2429, 0.4461], ["N", 0.874, 0.3181, 0.2179], ["O", 0.6501, 0.1079, 0.0849], ["Ta", 0.6239, 0.9731, 0.9958]]}, "run_times": ["r²SCAN and HSE06 on the channel's crystal in our DFT code (4 atoms): 11 s on 16 vCPUs (Intel Xeon).", "melt, quench and vibrations of the glass with PET-MAD, 6 runs (114 atoms): 1,334 to 2,526 s each on 4 vCPUs (AMD EPYC, Intel Xeon).", "r²SCAN relaxation of the glass in our DFT code, 6 runs (114 atoms): 153 to 945 s each on 16 vCPUs (Intel Xeon).", "levels of the glass in our DFT code, once with HSE06 and twice with dielectric-dependent PBE0, 6 runs (114 atoms): 460 to 992 s each on 16 vCPUs (Intel Xeon).", "melt and quench of the insulator on the channel with PET-MAD, 10 runs (295 atoms): 1,318 to 2,660 s each on 16 vCPUs (AMD EPYC).", "r²SCAN relaxation of the stack in our DFT code, 10 runs (385 atoms): 457 to 805 s each on 16 vCPUs (Intel Xeon)."]}